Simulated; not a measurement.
{"formula": "NiH2F6", "space_group": "C2/c", "property": "refractive index and optical absorption", "method": {"name": "r²SCAN+U by independent particles, moved to HSE06's gap, without excitons, local fields, phonons or spin–orbit coupling", "program": "dft", "known_error": "We have no test on magnets, and in our tests on 54 other crystals with direct gaps over 1.2 eV, it missed the refractive index measured below the gap by 3% on average."}, "notes": ["In a magnet one shift for all transitions is crude, and those within an ion's own shell, which colour many such crystals, are missing. Local fields would lower the index and the absorption most for light polarised perpendicular to its chains.", "The onsets share the error of HSE06's gap. In our tests on 44 magnetic insulators of 3d metals, HSE06 missed the measured gap, mostly an edge of absorption, by 0.7 eV on average, and was usually too wide.", "Coordinates of k are in the reciprocal axes of the conventional cell.", "The remaining notes are on the crystal's structure and ground state.", "In our tests on five chlorides and bromides, the gap in r²SCAN with a U was up to 1.5 eV too narrow. We have tested no fluoride, whose gap may be several eV too narrow.", "r²SCAN+U can choose the wrong magnetic order, or give one to a crystal that really has none."], "structure": {"cell": {"a": 8.236, "b": 8.654, "c": 5.579, "beta": 107.62}, "sites": [["Ni", "4e", 0, 0.0803, 0.25], ["H", "8f", 0.2476, 0.1873, 0.7304], ["F", "8f", 0.0743, 0.4586, 0.5595], ["F", "8f", 0.1276, 0.0827, 0.6182], ["F", "8f", 0.1664, 0.2326, 0.1819]], "relaxed_in": "r²SCAN+U (U = 2.4 eV on Ni)", "starting_structure": "a calculated one from the Alexandria database"}, "values": {"refractive_index_at_long_wavelengths": 1.42, "electronic_permittivity": 2.01, "refractive_index_at_589_nm": 1.43, "refractive_index_at_589_nm_by_polarisation": {"at 18° from c": 1.36, "along b": 1.42, "at 36° from a": 1.49}, "birefringence_at_long_wavelengths": 0.122, "birefringence_at_589_nm": 0.127, "abbe_number": 76, "onset_of_direct_absorption_at_1_per_μm_eV": 5.06, "onset_above_band_gap_eV": 0.06, "onset_of_direct_absorption_at_10_per_μm_eV": 7.15, "direct_absorption_at_589_nm_per_μm": 0, "efficiency_of_an_ideal_solar_cell_0.5_μm_thick_by_direct_absorption_percent": 0.0}, "ground_state": {"method": "r²SCAN+U", "program": "dft", "energy_above_hull_meV_per_atom": 69, "magnetic_order": "antiferromagnetic"}, "notes_on_the_results": {"notes": ["Every transition is moved up by 1.65 eV, which makes the least direct gap 5.03 eV, as in HSE06. The band gap in HSE06 is 5.00 eV, and without phonons nothing is absorbed between the two.", "The transition across r²SCAN+U's least direct gap, at the zone-boundary point k = (1, 0, −0.5), is forbidden or nearly so: its Kane energy 2|p|²/m is under 0.01 eV. No transition at that point up to 3.0 eV higher has a mean Kane energy of 1 eV.", "The polarisations' onsets lie close together: their spread, from where one reaches 1 per μm to where all do, is 0.04 eV.", "Up to 12 eV, the mean ε₂, smoothed by 0.1 eV, has peaks of 0.56 at 7.3 eV, 0.78 at 9.1 eV and 0.69 at 10.7 eV."]}, "run_times": {"this_property": ["HSE06 single point with band energies (18 atoms, 36 k-points, bands at 5 k-points, spin-polarised): 40 s on 16 vCPUs (Intel Xeon).", "r²SCAN+U single point with independent-particle optics (18 atoms, 245 k-points, 118 bands, k·p interpolation between the k-points, spin-polarised): 74 s on 16 vCPUs (Intel Xeon).", "r²SCAN+U single point with independent-particle optics (18 atoms, 245 k-points, 1 k-point for the optics, 37 empty bands, spin-polarised): 90 s on 16 vCPUs (Intel Xeon).", "Together these used 54 vCPU-minutes."]}}